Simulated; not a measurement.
{"formula": "AgCrGeSe3", "space_group": "Cmcm", "property": "dielectric response", "method": {"name": "r²SCAN finite displacements for the vibrations and the Born charges, by forces and Berry phases, and PBEsol+U (U = 2.8 eV on Cr) perturbation theory for the electronic permittivity, at 0 K, in its magnetic order", "program": "dft", "known_error": "In our tests on magnetic insulators, nearly all with a U, PBEsol's electronic permittivity on its own structures was typically 17% above the measured one (17 crystals, whose mean errors ran from 5 to 40%), and in CrN, where it stood in as it does here, both permittivities were about 35% above those of one measured film."}, "notes": ["The indices and the reflectance, at normal incidence, hold well below the gap and above the vibrations, and the polarisability is by Clausius and Mossotti's relation. A single permittivity is a mean over directions, and the single index and the reflectance follow from the mean electronic permittivity. The principal indices are listed lowest first, and the birefringence is their spread.", "Tensors have x along a and y in the plane of a and b, and a Born tensor is that of the atom at its site's listed position, with a row for each direction of the field. An element's sites are numbered in the structure's order.", "The listed frequencies are harmonic, at Γ and transverse, with each degenerate set given once, and a negative one is imaginary. Stability away from Γ wasn't calculated.", "The remaining notes are on the crystal's structure and ground state.", "r²SCAN can choose the wrong magnetic order, or give one to a crystal that really has none."], "caution": "Some of these results are doubtful; see the notes after them.", "values": {"static_permittivity": null, "electronic_permittivity": 17.6, "ionic_permittivity": null, "refractive_index": 4.2, "principal_refractive_indices": [3.974, 4.007, 4.591], "birefringence": 0.616, "reflectance_below_the_gap": 0.379, "electronic_polarisability_Å3_per_formula_unit": 26.7, "static_permittivity_tensor": null, "electronic_permittivity_tensor": [[16.1, 0, 0], [0, 15.8, 0], [0, 0, 21.1]], "born_charges_e": [{"site": "Ag", "mean": 1.15, "tensor": [[0.75, 0, 0], [0, 1.13, 0], [0, 0, 1.59]]}, {"site": "Cr", "mean": 2.19, "tensor": [[2.98, 0, 0], [0, 1.75, 1.55], [0, 1.02, 1.83]]}, {"site": "Ge", "mean": 2.89, "tensor": [[2.1, 0, 0], [0, 1.79, 0], [0, 0, 4.78]]}, {"site": "Se1", "mean": -2.04, "tensor": [[-2.01, 0, 0], [0, -1.47, 0], [0, 0, -2.65]]}, {"site": "Se2", "mean": -2.09, "tensor": [[-1.91, 0, 0], [0, -1.6, -0.04], [0, -0.21, -2.77]]}], "infrared_active_frequencies_cm-1": [-22, 37, 77, 77, 81, 105, 128, 172, 174, 208, 220, 225, 236, 248, 281, 282], "permittivity_that_each_adds": null, "other_optical_frequencies_cm-1": [35, 55, 55, 61, 67, 101, 102, 142, 142, 152, 157, 172, 174, 195, 224, 230, 250], "highest_polar_longitudinal_frequency_cm-1": 286}, "structure": {"cell": {"a": 3.688, "b": 14.066, "c": 10.163}, "sites": [["Ag", "4c", 0, 0.3165, 0.25], ["Cr", "4a", 0, 0, 0], ["Ge", "4c", 0, 0.666, 0.25], ["Se", "4c", 0, 0.0408, 0.25], ["Se", "8f", 0, 0.3772, 0.0157]], "relaxed_in": "r²SCAN", "starting_structure": "a calculated one from the Open Quantum Materials Database"}, "ground_state": {"method": "r²SCAN", "program": "dft", "energy_above_hull_meV_per_atom": 75, "magnetic_order": "antiferromagnetic"}, "notes_on_the_results": {"notes": ["Perturbation theory here doesn't take r²SCAN with spin, so the electronic permittivity is PBEsol+U's, on the same structure. HSE06 gave no electronic permittivity. The response to a field didn't converge with the k-points of our usual mesh, and no finer one was run. So PBEsol stood in for HSE06, with a U of 2.8 eV on Cr. In our tests PBEsol+U's value was 8 to 34% above HSE06's in seven magnets, and 81% in one with a narrow gap, so it doesn't compare well with another crystal's in HSE06.", "The static permittivity is too unsure to count as a result. A vibration at Γ is imaginary, at 22i cm⁻¹, so in r²SCAN the crystal would distort, unless zero-point motion or heat holds it. The ions' response holds only at a minimum. Moving the atoms along the vibration at 22i cm⁻¹ would lower the space group to Cmc2_1. From the electrons and the real vibrations alone, the static permittivity would be 21.6 along a, 19.0 along b and 33.4 along c, with a mean of 24.7. That leaves out a polar vibration that came out imaginary or at zero, so a real crystal's value may be far higher for a field along that vibration's dipole.", "The lowest optical vibration's kinetic energy is 50% Ge, 31% Se and 16% Cr, and the highest one's 75% Cr and 24% Se.", "By site, the lowest vibration's kinetic energy is 50% Ge, 29% Se2 and 16% Cr.", "With so narrow a gap the electronic permittivity can be far off.", "The structure's symmetry forbids piezoelectricity.", "For comparison, the crystal was relaxed again and calculated wholly in PBEsol, with a U of 2.8 eV on Cr. Its volume there is 4.7% smaller. Its gap on the k-mesh is then 0.38 eV. That gives a mean electronic permittivity of 20.32 and no firm static one, with the lowest vibration at 22 cm⁻¹. That relaxation, and any run in PBEsol with phonons or Berry phases, count in this record's times, but not in its values.", "A separate calculation in HSE06, on the structure that is given, and free to go on to a finer k-mesh, gave a mean electronic permittivity of 12.01. HSE06 was usually the nearer to measurement in our tests on magnets, so this record's electronic permittivity and indices may be too high by more than its known error says. But with so narrow a gap HSE06's can be far off too.", "The remaining notes are on the crystal's structure and ground state.", "Without a U, the gap in r²SCAN of a compound with moments on an open d shell can be several times too narrow."]}, "run_times": {"this_property": ["r²SCAN finite-difference Γ-point phonons with their ground state, 2 runs (12 atoms, spin-polarised): 7.9 min (96 k-points) and 35 min (432 k-points) on 16 vCPUs (Intel Xeon).", "r²SCAN single point with Berry-phase polarisation, 16 runs (12 atoms, 400 k-points, spin-polarised): 48 s to 5.9 min each on 16 vCPUs, summing to 34 min.", "HSE06 single point (12 atoms, 48 k-points, spin-polarised): 44 s on 16 vCPUs (AMD EPYC).", "HSE06 DFPT permittivity and Born charges with their ground state (12 atoms, 48 k-points, spin-polarised): 65 min on 32 vCPUs (Intel Xeon).", "PBEsol+U single point, 8 runs (12 atoms, spin-polarised): from 11 s (24 k-points, light settings) to 58 s (160 k-points) on 4 vCPUs (Intel Xeon), summing to 3.0 min.", "PBEsol+U single point, 2 runs (12 atoms, spin-polarised): 17 s (192 k-points) and 20 s (160 k-points) on 16 vCPUs (Intel Xeon).", "PBEsol+U single point with band energies, 9 runs (12 atoms, 160 k-points, spin-polarised): from 15 s (bands at 36 k-points) to 44 s (bands at 141 k-points) on 16 vCPUs (Intel Xeon), summing to 3.6 min.", "PBEsol+U DFPT permittivity and Born charges with their ground state (12 atoms, 160 k-points, further k-points of its own for the field's response, spin-polarised): 5.8 min on 16 vCPUs (Intel Xeon).", "PBEsol+U relaxation (12 atoms, 80 k-points, spin-polarised, 8 steps): 24 s on 16 vCPUs (Intel Xeon).", "PBEsol+U search for the lowest filling of the orbitals (12 atoms, 12 k-points, spin-polarised, light settings): 19 s on 4 vCPUs (Intel Xeon).", "PBEsol+U DFPT Γ-point phonons, permittivity and Born charges with their ground state (12 atoms, 160 k-points, 675-point k-mesh for the density and further k-points of its own for the field's response, spin-polarised): 7.0 min on 32 vCPUs (Intel Xeon).", "PBEsol+U DFPT Γ-point phonons with their ground state (12 atoms, 648 k-points, spin-polarised): 15 min on 16 vCPUs (Intel Xeon).", "Together these used 67 vCPU-hours."]}}